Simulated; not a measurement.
{"formula": "MgSnSi2O6", "space_group": "C2/c", "property": "refractive index and optical absorption", "method": {"name": "r²SCAN by independent particles, moved to HSE06's gap, without excitons, local fields, phonons or spin–orbit coupling", "program": "dft", "known_error": "In our tests on 54 crystals with direct gaps over 1.2 eV, it missed the refractive index measured below the gap by 3% on average, while Abbe numbers were about a quarter too high, and absorption near the edge was often only half the measured."}, "notes": ["Coordinates of k are in the reciprocal axes of the conventional cell.", "The remaining notes are on the crystal's structure and ground state.", "The gap in r²SCAN is typically 20 to 30% too narrow, by our tests."], "caution": "The crystal's structure or ground state is in some doubt; see the notes after the results.", "structure": {"cell": {"a": 10.694, "b": 9.626, "c": 5.437, "beta": 109.36}, "sites": [["Mg", "4e", 0, 0.2065, 0.25], ["Sn", "4e", 0, 0.6481, 0.25], ["Si", "8f", 0.2296, 0.0956, 0.7195], ["O", "8f", 0.0926, 0.1837, 0.6218], ["O", "8f", 0.1403, 0.3096, 0.1704], ["O", "8f", 0.2242, 0.011, 0.4519]], "relaxed_in": "r²SCAN", "starting_structure": "a calculated one from the Alexandria database"}, "values": {"refractive_index_at_long_wavelengths": 1.79, "electronic_permittivity": 3.2, "refractive_index_at_589_nm": 1.83, "refractive_index_at_589_nm_by_polarisation": {"along b": 1.79, "at 9° from a": 1.82, "nearly perpendicular to the ab plane": 1.87}, "birefringence_at_long_wavelengths": 0.068, "birefringence_at_589_nm": 0.081, "abbe_number": 26, "onset_of_direct_absorption_at_1_per_μm_eV": 4.4, "onset_above_band_gap_eV": 0.17, "onset_of_direct_absorption_at_10_per_μm_eV": 4.54, "direct_absorption_at_589_nm_per_μm": 0, "efficiency_of_an_ideal_solar_cell_0.5_μm_thick_by_direct_absorption_percent": 0.0}, "ground_state": {"method": "r²SCAN", "program": "dft", "energy_above_hull_meV_per_atom": 93, "magnetic_order": "none"}, "notes_on_the_results": {"notes": ["Every transition is moved up by 0.63 eV, which makes the least direct gap 4.30 eV, as in HSE06. The band gap in HSE06 is 4.24 eV, and without phonons nothing is absorbed between the two.", "The transition across r²SCAN's least direct gap, at the zone-boundary point k = (1, 0, 0), is forbidden or nearly so: its Kane energy 2|p|²/m is under 0.01 eV. The first transition at that point whose mean Kane energy is 1 eV or more lies 0.52 eV higher.", "Some polarisation reaches 1 per μm at 4.37 eV, and at 4.46 eV all of them do, a spread of 0.09 eV. The first polarisation lies along b and the last at 44° from a, 90° apart.", "Up to 11 eV, the mean ε₂, smoothed by 0.1 eV, has peaks of 2.6 at 4.8 eV, 4.1 at 6.6 eV and 2.5 at 8.5 eV.", "The onsets share the error of HSE06's gap. In our tests on crystals other than halides to which it gave 4 to 6 eV, HSE06 missed 14 measured band gaps by 0.4 eV on average, nearly always too narrow, and 28 edges of absorption by as much, either way.", "The remaining notes are on the crystal's structure and ground state.", "Another structure of this formula, one from the Materials Project in space group Pbca, lies 16 meV per atom below the crystal."]}, "run_times": {"this_property": ["HSE06 single point with band energies (20 atoms, 24 k-points, bands at 3 k-points): 17 s on 16 vCPUs (Intel Xeon).", "r²SCAN single point with independent-particle optics (20 atoms, 75 k-points, 126 bands, k·p interpolation between the k-points): 1.8 min on 4 vCPUs (Intel Xeon).", "r²SCAN single point with independent-particle optics (20 atoms, 75 k-points, 1 k-point for the optics, 34 empty bands): 39 s on 4 vCPUs (Intel Xeon).", "Together these used 14 vCPU-minutes."]}}